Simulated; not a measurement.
{"material": "amorphous SiO₂/largely crystalline HfO₂ with an oxide layer of 75% La and 25% Lu", "family": "dipole layers between amorphous silica and largely crystalline hafnia", "design": {"dopant": "Lu", "codopant": "La", "share": 75}, "added_cations_1e14_per_cm2": {"La": 5.44, "Lu": 1.81}, "method": "Learned potentials made this structure. NEP89 quenched the two films, and PET-MAD relaxed them, and then, with every mass set to 25 u, melted the middle of the stack at 5000 K, held it at 3200 K for 4.5 ps, cooled it to 1400 K in 9 ps and then to 100 K, and relaxed it. r²SCAN at 500 eV (PAW, Γ point, dipole correction) then relaxed it for up to 12 steps, towards 0.12 eV/Å. Atoms tagged 0 stayed where the potentials put them, and those tagged 2 moved as one body. The undoped stacks' and crystalline oxides' values were calculated beforehand in the DFT code, with the same PAW files. A threshold shift is the vacuum step of a blank, which is the same stack with a layer of HfO₂, less this stack's.", "check_against_measurements": "This method missed its check: for six elements, differences between mean shifts were 0.32 V off, where 0.25 was allowed and predicting no change gives 0.44. That supports a large change's direction, and not its size. The other quantities are unchecked. No measured shift was compared for Lu.", "limits": "There is no silicon channel, gate metal or fixed charge, and the layer was put at the interface by hand. The potentials have no explicit long-range electrostatics. PET-MAD's energies favour large dipoles more than r²SCAN's do, so it probably exaggerates differences between layers. The slab's free faces can set its gap. The melt's height is fixed by an assumed volume for each oxide, which the added thickness mostly repeats.", "note": "This is one small glass. Its step scatters from glass to glass by 0.6 to 1.2 V, depending on the layer, so only the mean of many is a prediction. A state's shares are as the DFT code divides it among the atoms, and another division would give other shares.", "zero_of_the_shifts": "The blank only adds HfO₂ to HfO₂, which should shift nothing, yet its vacuum step lies 0.26 ± 0.05 V from that of the stack with no layer, for an unknown cause. So the zero of these shifts is unsure by about that much, and those from the blank were mostly more negative than the measured ones.", "threshold_shift_of_all_cells_V": {"mean": -0.518, "standard_error": 0.065, "cells": 128, "mean_from_the_stack_with_no_layer": -0.254}, "r2SCAN": {"vacuum_step_hafnia_less_silica_eV": -1.74, "slab_gap_eV": 3.716, "highest_filled_state_shares": {"O": 0.92, "Si": 0.03, "Hf": 0.0, "Lu": 0.0, "La": 0.04}, "lowest_empty_state_shares": {"O": 0.42, "Si": 0.0, "Hf": 0.57, "Lu": 0.0, "La": 0.01}, "threshold_shift_V": 0.181, "largest_force_left_eV_per_angstrom": 0.236, "dopants": {"La": {"effective_coordination_number": 5.56, "oxygen_bond_angstrom": 2.45, "share_of_its_oxygens_on_Si": 0.7, "share_of_its_oxygens_on_Hf": 0.41}, "Lu": {"effective_coordination_number": 5.15, "oxygen_bond_angstrom": 2.211, "share_of_its_oxygens_on_Si": 0.92, "share_of_its_oxygens_on_Hf": 0.08}}, "Si_O_Si_bridges": 36, "oxygens_on_one_Si": 24, "O_O_bonds": 0}, "structure_from_the_learned_potentials": {"cell_angstrom": [10.5, 10.5, 29.0], "elements": "O O Si O O O O Si Si O O Si O O O Si O O Si Si Si O O Si O O O Si O O Si Si O O O O O Si Si O O O Si Si O O Si O O Si O O O O O O O O O Si O Si Si O O O O Si Si O O Si O Hf O Hf O Hf Hf O O Hf Hf O O O O Hf O O O O O O O Hf O Hf O Hf O Hf O O Hf O O Hf O O O Hf O Hf O O O O O Hf O O O Hf O O O O Hf Hf O Hf Hf Hf O O O Hf O O O O O Hf O Lu La La O Lu O O O O La O O O La O O O La La", "tags": "01110100010100111001001000001100110001001010111011101010000110101111011111221112112122221122211211111212211122222222111112111212122112122221122211111111111111111111", "positions_angstrom": [[2.293, 9.936, 7.0], [7.904, 0.781, 9.832], [8.036, 2.502, 16.304], [5.617, 7.834, 10.137], [10.026, 10.475, 7.205], [3.173, 8.145, 16.762], [7.614, 9.796, 5.896], [3.198, 8.731, 6.406], [0.568, 2.601, 8.473], [2.585, 5.521, 10.499], [9.346, 1.275, 5.108], [6.77, 4.197, 11.518], [1.461, 1.271, 8.481], [9.196, 4.045, 5.24], [8.181, 4.412, 18.485], [6.571, 6.524, 9.584], [7.793, 1.914, 14.809], [6.15, 9.936, 8.052], [1.002, 10.329, 7.9], [1.194, 6.344, 10.968], [3.392, 6.002, 7.282], [3.493, 7.612, 7.559], [0.278, 5.827, 12.144], [0.441, 7.893, 5.606], [5.853, 1.203, 6.09], [0.282, 7.858, 7.247], [1.754, 5.787, 7.349], [6.083, 5.442, 6.548], [8.034, 6.769, 10.079], [5.498, 0.042, 10.463], [0.398, 6.431, 8.057], [9.341, 2.633, 6.029], [5.875, 5.418, 10.696], [3.642, 3.057, 10.341], [2.081, 8.043, 5.334], [0.166, 2.857, 6.931], [4.703, 9.292, 5.924], [2.946, 4.194, 9.52], [6.062, 10.117, 6.436], [10.09, 9.16, 5.024], [3.931, 4.175, 15.272], [6.029, 2.026, 8.551], [5.878, 9.097, 11.264], [9.2, 10.286, 5.8], [0.922, 9.455, 9.313], [1.458, 3.805, 9.038], [1.157, 9.327, 10.95], [9.614, 5.577, 7.462], [1.983, 7.798, 11.206], [1.877, 7.784, 15.811], [9.789, 2.523, 9.414], [6.267, 6.156, 7.991], [9.449, 3.34, 16.279], [4.55, 5.86, 6.081], [2.125, 10.481, 11.496], [10.116, 6.56, 5.094], [7.469, 5.895, 5.774], [5.995, 3.833, 6.551], [8.076, 2.392, 7.009], [6.428, 0.582, 9.201], [4.69, 8.802, 12.323], [9.087, 5.544, 5.885], [8.602, 2.164, 10.423], [3.85, 4.76, 8.252], [3.78, 5.55, 13.076], [2.347, 6.488, 14.976], [8.189, 7.566, 16.947], [2.9, 5.073, 14.331], [6.465, 2.39, 7.034], [9.167, 2.003, 11.924], [0.336, 6.539, 9.621], [7.541, 7.758, 15.417], [7.252, 7.333, 19.482], [8.189, 0.632, 19.792], [4.69, 0.542, 21.966], [8.182, 1.804, 23.545], [0.566, 7.438, 16.65], [1.146, 5.705, 19.795], [6.521, 8.576, 18.142], [6.428, 2.955, 23.974], [4.79, 4.758, 18.202], [9.836, 8.522, 17.806], [9.928, 4.39, 22.443], [6.613, 1.947, 19.99], [4.689, 5.792, 21.961], [9.935, 0.514, 23.919], [1.179, 0.547, 21.962], [4.684, 7.052, 23.542], [0.939, 1.706, 17.932], [4.514, 2.233, 18.652], [9.938, 8.205, 23.972], [8.185, 8.52, 22.159], [4.687, 8.519, 22.154], [6.439, 9.892, 20.301], [7.353, 6.467, 14.507], [4.683, 1.804, 23.545], [1.234, 9.475, 18.416], [4.511, 5.84, 19.826], [6.572, 3.267, 16.521], [6.297, 3.448, 18.597], [4.852, 9.99, 18.162], [1.18, 1.805, 23.544], [1.054, 4.476, 18.19], [1.179, 3.271, 22.152], [1.181, 7.055, 23.539], [2.985, 10.272, 20.172], [6.182, 8.567, 16.027], [9.939, 3.247, 18.387], [6.439, 0.514, 23.917], [4.682, 3.266, 22.15], [2.931, 5.762, 23.904], [9.935, 9.642, 22.446], [8.178, 5.798, 21.962], [2.93, 4.385, 22.44], [8.179, 3.27, 22.154], [1.174, 5.795, 21.959], [8.44, 8.72, 14.456], [2.915, 4.618, 20.32], [9.926, 10.022, 16.507], [1.011, 0.5, 15.985], [4.865, 7.57, 18.9], [2.932, 8.202, 23.97], [6.342, 4.766, 20.292], [4.921, 0.7, 19.843], [10.007, 4.506, 20.33], [6.433, 5.762, 23.918], [10.046, 6.941, 19.317], [6.432, 8.204, 23.976], [3.18, 8.72, 18.654], [6.438, 9.637, 22.448], [8.19, 0.547, 21.964], [0.943, 0.495, 19.735], [8.339, 5.848, 19.873], [6.431, 4.389, 22.445], [2.975, 1.039, 16.261], [9.93, 2.956, 23.972], [2.932, 0.513, 23.913], [8.184, 7.052, 23.546], [2.931, 2.954, 23.97], [2.595, 7.11, 19.702], [9.911, 9.849, 20.299], [1.184, 8.522, 22.148], [9.929, 5.763, 23.914], [2.935, 9.638, 22.445], [7.939, 4.753, 12.486], [5.683, 3.1, 14.456], [2.976, 3.238, 17.27], [9.086, 0.039, 13.323], [8.137, 9.74, 18.374], [4.076, 6.85, 11.59], [1.631, 4.1, 14.087], [9.861, 1.861, 19.905], [8.179, 1.856, 17.837], [0.279, 1.397, 14.415], [4.312, 9.961, 15.293], [7.486, 3.336, 10.34], [1.803, 9.256, 15.041], [4.745, 1.29, 14.003], [8.59, 7.078, 12.393], [5.732, 3.293, 12.356], [7.326, 9.157, 11.882], [10.298, 9.11, 11.803], [9.995, 3.597, 13.702], [3.833, 1.423, 11.832]]}, "structure_after_r2SCAN": {"cell_angstrom": [10.5, 10.5, 29.0], "elements": "O O Si O O O O Si Si O O Si O O O Si O O Si Si Si O O Si O O O Si O O Si Si O O O O O Si Si O O O Si Si O O Si O O Si O O O O O O O O O Si O Si Si O O O O Si Si O O Si O Hf O Hf O Hf Hf O O Hf Hf O O O O Hf O O O O O O O Hf O Hf O Hf O Hf O O Hf O O Hf O O O Hf O Hf O O O O O Hf O O O Hf O O O O Hf Hf O Hf Hf Hf O O O Hf O O O O O Hf O Lu La La O Lu O O O O La O O O La O O O La La", "tags": "01110100010100111001001000001100110001001010111011101010000110101111011111221112112122221122211211111212211122222222111112111212122112122221122211111111111111111111", "positions_angstrom": [[2.293, 9.936, 7.0], [7.902, 0.714, 9.788], [8.448, 2.415, 15.923], [5.754, 7.877, 10.108], [10.026, 10.475, 7.205], [3.438, 7.835, 16.228], [7.614, 9.796, 5.896], [3.198, 8.731, 6.406], [0.568, 2.601, 8.473], [2.616, 5.452, 10.502], [9.346, 1.275, 5.108], [6.714, 4.095, 11.295], [1.461, 1.271, 8.481], [9.196, 4.045, 5.24], [8.505, 4.272, 18.051], [6.664, 6.556, 9.52], [8.231, 1.824, 14.443], [6.15, 9.936, 8.052], [1.002, 10.329, 7.9], [1.235, 6.285, 10.94], [3.392, 6.002, 7.282], [3.493, 7.612, 7.559], [0.316, 5.682, 12.089], [0.441, 7.893, 5.606], [5.853, 1.203, 6.09], [0.282, 7.858, 7.247], [1.754, 5.787, 7.349], [6.083, 5.442, 6.548], [8.139, 6.776, 9.978], [5.517, 0.04, 10.487], [0.398, 6.431, 8.057], [9.341, 2.633, 6.029], [5.966, 5.414, 10.544], [3.574, 2.926, 10.194], [2.081, 8.043, 5.334], [0.166, 2.857, 6.931], [4.703, 9.292, 5.924], [2.93, 4.142, 9.477], [6.062, 10.117, 6.436], [10.09, 9.16, 5.024], [4.264, 3.966, 14.834], [6.029, 2.026, 8.551], [5.961, 9.145, 11.272], [9.2, 10.286, 5.8], [0.973, 9.419, 9.286], [1.409, 3.843, 9.028], [1.22, 9.283, 10.911], [9.614, 5.577, 7.462], [2.024, 7.737, 11.17], [2.142, 7.508, 15.271], [9.81, 2.452, 9.398], [6.267, 6.156, 7.991], [9.799, 3.35, 15.849], [4.55, 5.86, 6.081], [2.181, 10.424, 11.474], [10.116, 6.56, 5.094], [7.469, 5.895, 5.774], [5.995, 3.833, 6.551], [8.076, 2.392, 7.009], [6.395, 0.581, 9.204], [4.782, 8.752, 12.32], [9.087, 5.544, 5.885], [8.617, 2.068, 10.366], [3.85, 4.76, 8.252], [4.337, 5.625, 12.854], [2.436, 6.09, 14.507], [8.403, 7.304, 16.731], [3.318, 4.858, 13.821], [6.465, 2.39, 7.034], [9.223, 1.87, 11.849], [0.357, 6.522, 9.622], [7.685, 7.449, 15.217], [7.328, 7.148, 19.236], [8.583, 0.553, 19.269], [5.041, 0.457, 21.441], [8.533, 1.718, 23.02], [0.821, 7.221, 16.139], [1.505, 5.658, 19.276], [6.828, 8.495, 17.858], [6.779, 2.87, 23.449], [5.099, 4.667, 17.713], [10.129, 8.393, 17.216], [10.279, 4.304, 21.918], [6.961, 1.792, 19.419], [5.04, 5.706, 21.435], [10.286, 0.428, 23.394], [1.53, 0.462, 21.436], [5.035, 6.966, 23.017], [1.262, 1.606, 17.427], [4.784, 2.165, 18.259], [10.289, 8.119, 23.447], [8.536, 8.434, 21.634], [5.038, 8.433, 21.628], [6.788, 9.774, 19.762], [7.294, 6.148, 14.422], [5.034, 1.718, 23.02], [1.526, 9.452, 17.746], [4.881, 5.789, 19.313], [6.96, 3.098, 16.161], [6.576, 3.375, 18.162], [5.15, 9.89, 17.693], [1.531, 1.719, 23.019], [1.441, 4.384, 17.701], [1.53, 3.186, 21.627], [1.532, 6.969, 23.014], [3.288, 10.142, 19.65], [6.492, 8.481, 15.751], [10.318, 3.182, 17.954], [6.79, 0.428, 23.392], [5.033, 3.18, 21.625], [3.282, 5.677, 23.379], [10.286, 9.556, 21.92], [8.529, 5.712, 21.436], [3.282, 4.299, 21.915], [8.53, 3.185, 21.629], [1.524, 5.71, 21.434], [8.699, 8.237, 14.215], [3.264, 4.585, 19.814], [10.141, 9.818, 15.802], [1.386, 0.244, 15.597], [5.108, 7.447, 18.258], [3.283, 8.116, 23.445], [6.652, 4.625, 19.814], [5.231, 0.585, 19.328], [10.362, 4.452, 19.81], [6.784, 5.677, 23.393], [10.339, 6.892, 18.825], [6.783, 8.118, 23.45], [3.479, 8.618, 18.043], [6.789, 9.552, 21.923], [8.541, 0.461, 21.438], [1.298, 0.4, 19.214], [8.672, 5.796, 19.333], [6.782, 4.303, 21.919], [3.31, 0.777, 15.822], [10.281, 2.87, 23.447], [3.283, 0.427, 23.387], [8.535, 6.966, 23.021], [3.282, 2.868, 23.445], [2.892, 7.104, 19.213], [10.293, 9.759, 19.792], [1.535, 8.436, 21.623], [10.28, 5.678, 23.389], [3.286, 9.552, 21.92], [7.757, 4.479, 12.486], [6.211, 3.115, 14.028], [3.309, 3.058, 16.772], [9.258, -0.18, 13.326], [8.532, 9.605, 17.915], [4.139, 6.911, 11.345], [2.295, 3.748, 13.18], [10.255, 1.784, 19.47], [8.73, 1.686, 17.368], [0.733, 1.325, 14.099], [4.698, 9.748, 14.702], [7.592, 3.312, 10.192], [2.084, 8.989, 14.533], [5.242, 1.219, 13.776], [8.595, 6.85, 12.29], [5.604, 3.163, 11.969], [7.389, 9.134, 11.946], [10.352, 9.01, 11.725], [10.356, 3.392, 13.353], [3.56, 1.709, 12.038]]}, "run_times": ["melt and quench of 2 cells with the learned potential PET-MAD, 64 runs (164 atoms): 2,238 to 6,788 s each on 4 vCPUs (AMD EPYC, Intel Xeon).", "r²SCAN relaxation, 128 runs (164 atoms): 142 to 1,430 s each on 16 vCPUs (AMD EPYC, Intel Xeon).", "HSE06 single point, 4 runs (164 atoms): 454 to 847 s each on 16 vCPUs (AMD EPYC, Intel Xeon)."]}